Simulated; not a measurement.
{"material": "amorphous Sc₀.₅Si₀.₅O₁.₀₇N₀.₄₆ on 4H-SiC", "family": "amorphous insulators on GaN and silicon carbide", "design": {"channel": "4H-SiC", "host": "Sc", "guest": "Si", "share": 0.5, "nitrogen": 0.3}, "what": "one periodic stack of amorphous Sc₀.₅Si₀.₅O₁.₀₇N₀.₄₆ and 4H-SiC(0001), with two interfaces", "formula": "Sc22C120H24N24O53Si142", "method": "Quenched from the melt with the learned potential PET-MAD, and partly relaxed in r²SCAN with the channel's inner planes held. The barriers use this stack's line-up, HSE06 edges for the channel, and dielectric-dependent PBE0 edges for the vibrating glass. The channel is two mirrored halves, whose backs are capped with hydrogen and face each other across a gap.", "check_against_measurements": {"summary": "Barriers for holes were compared with 18 photoemission values from three groups, mostly of simple oxides on GaN. A change of insulator within one group's values was 0.63 eV off, against 1.03 eV for predicting no change, but among the metal oxides alone it was hardly better than predicting no change. Barriers for electrons failed the same check (1.6 eV off, no better than no change), and oxynitrides, the interface's own dipole and the other properties are unchecked.", "properties": {"barrier for holes": {"bar": "missed, with an error in a change of 0.63 eV, where 0.5 was allowed and predicting no change gives 1.03", "least_change_taken_as_resolved": "0.65 eV"}}, "failed": {"barrier for electrons": "an error in a change of 1.63 eV, against a bar of 0.50 and 1.60 for predicting no change"}}, "known_limit": "Against 12 measured cases on GaN and SiC, ten of this method's conduction edges were within about 0.8 eV, as often high as low. MgO's was about 3 eV too low, and that of an oxide of Al and Ti 1.5 eV too high. So a change in the barrier for electrons between insulators was no better than predicting none.", "caveats": ["By our own rule, a cell is partly crystallised if its cations' strongest Bragg peak is over half a perfect crystal's. Glassy ones have 0.15 to 0.4 of it, and some lie between.", "The hybrid's gaps of these glasses can miss those of real films by about 2 eV either way. Silica's is 9.9 eV against a measured 8.9 (Afanas'ev and Stesmans, 2000), and MgO's barriers on GaN are 2.3 eV for holes and 0.1 for electrons, against a measured 1.2 and 2.8 (Supardan and colleagues, 2019)."], "against_photoemission": "This very pair wasn't compared. In the check's SiO₂ on 4H-SiC, the insulator's conduction edge over the channel's valence edge is 0.13 eV above one group's measured value, and the barrier for holes is 0.88 eV above one group's measured value. Nitrogen moves the valence edge, and this design may miss by another amount.", "quench_ps": 13.8, "partly_crystallised": false, "strongest_bragg_peak_of_the_cations": 0.237, "barriers_ev": {"electrons": 0.421, "holes": 2.068}, "r2scan_gap_at_one_k_point_ev": 2.534, "largest_force_left_ev_angstrom": 0.183, "structure_from_learned_potential": {"lattice_angstrom": [[9.228, 5.328, 0.0], [-9.228, 5.328, 0.0], [0.0, 0.0, 44.924]], "sites_fractional": [["Si", 0.0028, 0.5025, 0.6102], ["Si", 0.1696, 0.8366, 0.6099], ["Si", 0.0025, 0.0041, 0.611], ["Si", 0.1651, 0.3323, 0.6074], ["Si", 0.3339, 0.6674, 0.6067], ["Si", 0.335, 0.173, 0.6084], ["Si", 0.5006, 0.5033, 0.6098], ["Si", 0.6636, 0.8378, 0.6127], ["Si", 0.4941, 0.0041, 0.6127], ["Si", 0.6666, 0.3388, 0.6125], ["Si", 0.8351, 0.6716, 0.6118], ["Si", 0.8322, 0.1712, 0.6102], ["C", 0.1674, 0.6691, 0.5952], ["C", 0.3326, 0.0035, 0.5957], ["C", 0.165, 0.167, 0.5952], ["C", 0.3343, 0.5, 0.5947], ["C", 0.4995, 0.8381, 0.5969], ["C", 0.5035, 0.3396, 0.5954], ["C", 0.6675, 0.6716, 0.5977], ["C", 0.8331, 0.0016, 0.5974], ["C", 0.6631, 0.1692, 0.5974], ["C", 0.8352, 0.5039, 0.5977], ["C", 0.0011, 0.836, 0.597], ["C", 0.9994, 0.3353, 0.5952], ["Si", 0.1664, 0.6672, 0.5535], ["Si", 0.3337, 0.0005, 0.554], ["Si", 0.1658, 0.1662, 0.5535], ["Si", 0.3339, 0.4996, 0.5531], ["Si", 0.5006, 0.8351, 0.5544], ["Si", 0.5013, 0.3347, 0.5539], ["Si", 0.667, 0.6676, 0.5547], ["Si", 0.8331, 0.9999, 0.5548], ["Si", 0.6653, 0.1671, 0.5549], ["Si", 0.8333, 0.5004, 0.5548], ["Si", 1.0, 0.8337, 0.5545], ["Si", 0.9993, 0.3334, 0.5536], ["C", 0.1667, 0.5, 0.5401], ["C", 0.3333, 0.8333, 0.5401], ["C", 0.1667, 1.0, 0.5401], ["C", 0.3333, 0.3333, 0.5401], ["C", 0.5, 0.6667, 0.5401], ["C", 0.5, 0.1667, 0.5401], ["C", 0.6667, 0.5, 0.5401], ["C", 0.8333, 0.8333, 0.5401], ["C", 0.6667, 1.0, 0.5401], ["C", 0.8333, 0.3333, 0.5401], ["C", 0.0, 0.6667, 0.5401], ["C", 0.0, 0.1667, 0.5401], ["Si", 0.1667, 0.5, 0.4979], ["Si", 0.3333, 0.8333, 0.4979], ["Si", 0.1667, 1.0, 0.4979], ["Si", 0.3333, 0.3333, 0.4979], ["Si", 0.5, 0.6667, 0.4979], ["Si", 0.5, 0.1667, 0.4979], ["Si", 0.6667, 0.5, 0.4979], ["Si", 0.8333, 0.8333, 0.4979], ["Si", 0.6667, 1.0, 0.4979], ["Si", 0.8333, 0.3333, 0.4979], ["Si", 0.0, 0.6667, 0.4979], ["Si", 0.0, 0.1667, 0.4979], ["C", 0.1667, 0.6667, 0.4839], ["C", 0.3333, 0.0, 0.4839], ["C", 0.1667, 0.1667, 0.4839], ["C", 0.3333, 0.5, 0.4839], ["C", 0.5, 0.8333, 0.4839], ["C", 0.5, 0.3333, 0.4839], ["C", 0.6667, 0.6667, 0.4839], ["C", 0.8333, 0.0, 0.4839], ["C", 0.6667, 0.1667, 0.4839], ["C", 0.8333, 0.5, 0.4839], ["C", 0.0, 0.8333, 0.4839], ["C", 0.0, 0.3333, 0.4839], ["Si", 0.1667, 0.6667, 0.4419], ["Si", 0.3333, 0.0, 0.4419], ["Si", 0.1667, 0.1667, 0.4419], ["Si", 0.3333, 0.5, 0.4419], ["Si", 0.5, 0.8333, 0.4419], ["Si", 0.5, 0.3333, 0.4419], ["Si", 0.6667, 0.6667, 0.4419], ["Si", 0.8333, 0.0, 0.4419], ["Si", 0.6667, 0.1667, 0.4419], ["Si", 0.8333, 0.5, 0.4419], ["Si", 0.0, 0.8333, 0.4419], ["Si", 0.0, 0.3333, 0.4419], ["C", 1.0, 0.5, 0.428], ["C", 0.1667, 0.8333, 0.428], ["C", 0.0, 0.0, 0.428], ["C", 0.1667, 0.3333, 0.428], ["C", 0.3333, 0.6667, 0.428], ["C", 0.3333, 0.1667, 0.428], ["C", 0.5, 0.5, 0.428], ["C", 0.6667, 0.8333, 0.428], ["C", 0.5, 1.0, 0.428], ["C", 0.6667, 0.3333, 0.428], ["C", 0.8333, 0.6667, 0.428], ["C", 0.8333, 0.1667, 0.428], ["Si", 1.0, 0.5, 0.3858], ["Si", 0.1667, 0.8333, 0.3858], ["Si", 0.0, 0.0, 0.3858], ["Si", 0.1667, 0.3333, 0.3858], ["Si", 0.3333, 0.6667, 0.3858], ["Si", 0.3333, 0.1667, 0.3858], ["Si", 0.5, 0.5, 0.3858], ["Si", 0.6667, 0.8333, 0.3858], ["Si", 0.5, 1.0, 0.3858], ["Si", 0.6667, 0.3333, 0.3858], ["Si", 0.8333, 0.6667, 0.3858], ["Si", 0.8333, 0.1667, 0.3858], ["C", 0.1667, 0.6667, 0.3718], ["C", 0.3333, 0.0, 0.3718], ["C", 0.1667, 0.1667, 0.3718], ["C", 0.3333, 0.5, 0.3718], ["C", 0.5, 0.8333, 0.3718], ["C", 0.5, 0.3333, 0.3718], ["C", 0.6667, 0.6667, 0.3718], ["C", 0.8333, 0.0, 0.3718], ["C", 0.6667, 0.1667, 0.3718], ["C", 0.8333, 0.5, 0.3718], ["C", 0.0, 0.8333, 0.3718], ["C", 0.0, 0.3333, 0.3718], ["H", 0.1667, 0.6667, 0.348], ["H", 0.3333, 0.0, 0.348], ["H", 0.1667, 0.1667, 0.348], ["H", 0.3333, 0.5, 0.348], ["H", 0.5, 0.8333, 0.348], ["H", 0.5, 0.3333, 0.348], ["H", 0.6667, 0.6667, 0.348], ["H", 0.8333, 0.0, 0.348], ["H", 0.6667, 0.1667, 0.348], ["H", 0.8333, 0.5, 0.348], ["H", 0.0, 0.8333, 0.348], ["H", 0.0, 0.3333, 0.348], ["Si", 0.9992, 0.4986, 0.9984], ["Si", 0.1625, 0.8286, 0.0024], ["Si", 0.9965, 1.0, 0.0011], ["Si", 0.1719, 0.3348, 0.0003], ["Si", 0.3328, 0.6675, 0.999], ["Si", 0.332, 0.1602, 0.9994], ["Si", 0.5003, 0.5028, 0.9971], ["Si", 0.6714, 0.8391, 0.0001], ["Si", 0.502, 0.9995, 0.0036], ["Si", 0.6638, 0.3288, 0.9955], ["Si", 0.833, 0.6654, 0.9997], ["Si", 0.8373, 0.1662, 0.9994], ["C", 0.1655, 0.6631, 0.0143], ["C", 0.3329, 0.997, 0.0158], ["C", 0.1671, 0.1646, 0.0136], ["C", 0.3366, 0.5032, 0.0135], ["C", 0.5014, 0.8315, 0.0143], ["C", 0.4993, 0.3332, 0.0117], ["C", 0.6669, 0.6683, 0.0126], ["C", 0.8336, 0.0019, 0.0152], ["C", 0.6704, 0.1684, 0.0131], ["C", 0.8301, 0.4966, 0.0126], ["C", 0.9972, 0.8327, 0.0147], ["C", 0.0012, 0.3328, 0.0134], ["Si", 0.1664, 0.6653, 0.056], ["Si", 0.3331, 0.9999, 0.0569], ["Si", 0.167, 0.1664, 0.0558], ["Si", 0.3342, 0.5008, 0.0556], ["Si", 0.5, 0.8323, 0.0563], ["Si", 0.5003, 0.3338, 0.0547], ["Si", 0.6663, 0.6665, 0.0554], ["Si", 0.8333, 0.0006, 0.0566], ["Si", 0.6681, 0.1683, 0.0557], ["Si", 0.8322, 0.4989, 0.0551], ["Si", 0.9992, 0.833, 0.0564], ["Si", 0.0, 0.3334, 0.0556], ["C", 0.1667, 0.5, 0.0699], ["C", 0.3333, 0.8333, 0.0699], ["C", 0.1667, 1.0, 0.0699], ["C", 0.3333, 0.3333, 0.0699], ["C", 0.5, 0.6667, 0.0699], ["C", 0.5, 0.1667, 0.0699], ["C", 0.6667, 0.5, 0.0699], ["C", 0.8333, 0.8333, 0.0699], ["C", 0.6667, 1.0, 0.0699], ["C", 0.8333, 0.3333, 0.0699], ["C", 0.0, 0.6667, 0.0699], ["C", 0.0, 0.1667, 0.0699], ["Si", 0.1667, 0.5, 0.1121], ["Si", 0.3333, 0.8333, 0.1121], ["Si", 0.1667, 1.0, 0.1121], ["Si", 0.3333, 0.3333, 0.1121], ["Si", 0.5, 0.6667, 0.1121], ["Si", 0.5, 0.1667, 0.1121], ["Si", 0.6667, 0.5, 0.1121], ["Si", 0.8333, 0.8333, 0.1121], ["Si", 0.6667, 1.0, 0.1121], ["Si", 0.8333, 0.3333, 0.1121], ["Si", 0.0, 0.6667, 0.1121], ["Si", 0.0, 0.1667, 0.1121], ["C", 0.1667, 0.6667, 0.1261], ["C", 0.3333, 0.0, 0.1261], ["C", 0.1667, 0.1667, 0.1261], ["C", 0.3333, 0.5, 0.1261], ["C", 0.5, 0.8333, 0.1261], ["C", 0.5, 0.3333, 0.1261], ["C", 0.6667, 0.6667, 0.1261], ["C", 0.8333, 0.0, 0.1261], ["C", 0.6667, 0.1667, 0.1261], ["C", 0.8333, 0.5, 0.1261], ["C", 0.0, 0.8333, 0.1261], ["C", 0.0, 0.3333, 0.1261], ["Si", 0.1667, 0.6667, 0.1682], ["Si", 0.3333, 0.0, 0.1682], ["Si", 0.1667, 0.1667, 0.1682], ["Si", 0.3333, 0.5, 0.1682], ["Si", 0.5, 0.8333, 0.1682], ["Si", 0.5, 0.3333, 0.1682], ["Si", 0.6667, 0.6667, 0.1682], ["Si", 0.8333, 0.0, 0.1682], ["Si", 0.6667, 0.1667, 0.1682], ["Si", 0.8333, 0.5, 0.1682], ["Si", 0.0, 0.8333, 0.1682], ["Si", 0.0, 0.3333, 0.1682], ["C", 1.0, 0.5, 0.182], ["C", 0.1667, 0.8333, 0.182], ["C", 0.0, 0.0, 0.182], ["C", 0.1667, 0.3333, 0.182], ["C", 0.3333, 0.6667, 0.182], ["C", 0.3333, 0.1667, 0.182], ["C", 0.5, 0.5, 0.182], ["C", 0.6667, 0.8333, 0.182], ["C", 0.5, 1.0, 0.182], ["C", 0.6667, 0.3333, 0.182], ["C", 0.8333, 0.6667, 0.182], ["C", 0.8333, 0.1667, 0.182], ["Si", 1.0, 0.5, 0.2242], ["Si", 0.1667, 0.8333, 0.2242], ["Si", 0.0, 0.0, 0.2242], ["Si", 0.1667, 0.3333, 0.2242], ["Si", 0.3333, 0.6667, 0.2242], ["Si", 0.3333, 0.1667, 0.2242], ["Si", 0.5, 0.5, 0.2242], ["Si", 0.6667, 0.8333, 0.2242], ["Si", 0.5, 1.0, 0.2242], ["Si", 0.6667, 0.3333, 0.2242], ["Si", 0.8333, 0.6667, 0.2242], ["Si", 0.8333, 0.1667, 0.2242], ["C", 0.1667, 0.6667, 0.2382], ["C", 0.3333, 0.0, 0.2382], ["C", 0.1667, 0.1667, 0.2382], ["C", 0.3333, 0.5, 0.2382], ["C", 0.5, 0.8333, 0.2382], ["C", 0.5, 0.3333, 0.2382], ["C", 0.6667, 0.6667, 0.2382], ["C", 0.8333, 0.0, 0.2382], ["C", 0.6667, 0.1667, 0.2382], ["C", 0.8333, 0.5, 0.2382], ["C", 0.0, 0.8333, 0.2382], ["C", 0.0, 0.3333, 0.2382], ["H", 0.1667, 0.6667, 0.262], ["H", 0.3333, 0.0, 0.262], ["H", 0.1667, 0.1667, 0.262], ["H", 0.3333, 0.5, 0.262], ["H", 0.5, 0.8333, 0.262], ["H", 0.5, 0.3333, 0.262], ["H", 0.6667, 0.6667, 0.262], ["H", 0.8333, 0.0, 0.262], ["H", 0.6667, 0.1667, 0.262], ["H", 0.8333, 0.5, 0.262], ["H", 0.0, 0.8333, 0.262], ["H", 0.0, 0.3333, 0.262], ["Si", 0.068, 0.2371, 0.8433], ["Sc", 0.1637, 0.6644, 0.933], ["O", 0.3784, 0.1782, 0.8338], ["N", 0.1243, 0.847, 0.7543], ["N", 0.3444, 0.1985, 0.6454], ["O", 0.871, 0.7933, 0.7878], ["Si", 0.1174, 0.4052, 0.7169], ["O", 0.685, 0.869, 0.9633], ["N", 0.801, 0.3649, 0.8956], ["O", 0.81, 0.7105, 0.8655], ["O", 0.4613, 0.3719, 0.7959], ["N", 0.3247, 0.7677, 0.7595], ["Si", 0.9724, 0.4312, 0.8802], ["Sc", 0.83, 0.5024, 0.937], ["Si", 0.1262, 0.1352, 0.9001], ["N", 0.6669, 0.8322, 0.8243], ["O", 0.966, 0.9885, 0.9647], ["O", 0.6358, 0.5046, 0.9107], ["Sc", 0.196, 0.143, 0.6774], ["Sc", 0.5161, 0.2023, 0.7886], ["O", 0.9945, 0.6896, 0.9112], ["Sc", 0.16, 0.6737, 0.722], ["N", 0.6587, 0.3601, 0.651], ["Si", 0.3918, 0.3396, 0.829], ["O", 0.3873, 0.073, 0.755], ["O", 0.031, 0.7343, 0.7015], ["Sc", 0.0024, 0.8469, 0.9383], ["Si", 0.9478, 0.0878, 0.7198], ["Sc", 0.8637, 0.5266, 0.6739], ["N", 0.3627, 0.9559, 0.8045], ["Si", 0.618, 0.7198, 0.7379], ["O", 0.9674, 0.5552, 0.8547], ["Sc", 0.0052, 0.3071, 0.7801], ["O", 0.7303, 0.4977, 0.7071], ["O", 0.996, 0.1411, 0.9201], ["O", 0.6253, 0.0822, 0.7194], ["O", 0.9877, 0.1598, 0.8118], ["O", 0.7487, 0.4962, 0.8209], ["O", 0.8487, 0.1549, 0.9619], ["Si", 0.6958, 0.0463, 0.749], ["O", 0.842, 0.6722, 0.963], ["N", 0.2734, 0.0004, 0.6976], ["N", 0.5426, 0.7053, 0.9065], ["N", 0.1094, 0.4954, 0.9041], ["Sc", 0.0464, 0.3445, 0.9382], ["O", 0.8174, 0.0207, 0.6963], ["N", 0.0125, 0.9764, 0.7131], ["O", 0.4361, 0.31, 0.6954], ["N", 0.5038, 0.508, 0.9588], ["O", 0.6374, 0.0824, 0.7804], ["Sc", 0.6208, 0.6152, 0.8085], ["Sc", 0.5153, 0.8555, 0.7983], ["O", 0.6186, 0.3306, 0.7525], ["Sc", 0.6592, 0.1867, 0.9218], ["O", 0.4308, 0.6284, 0.7907], ["N", 0.3513, 0.9, 0.9203], ["Sc", 0.4351, 0.3018, 0.9341], ["Si", 0.2859, 0.9955, 0.833], ["Si", 0.7163, 0.4992, 0.742], ["O", 0.3256, 0.7806, 0.6914], ["O", 0.2374, 0.5027, 0.6907], ["Si", 0.1687, 0.492, 0.6568], ["Si", 0.3177, 0.9056, 0.6706], ["O", 0.8269, 0.1762, 0.646], ["Sc", 0.4819, 0.6775, 0.6774], ["O", 0.8436, 0.6838, 0.6488], ["Si", 0.9733, 0.7333, 0.7756], ["N", 0.3308, 0.1291, 0.9616], ["Sc", 0.7099, 0.4906, 0.869], ["Sc", 0.5089, 0.8377, 0.9351], ["O", 0.4892, 0.9929, 0.9666], ["Sc", 0.8333, 0.9528, 0.7955], ["Si", 0.1104, 0.8971, 0.7169], ["O", 0.2388, 0.3365, 0.8335], ["O", 0.0156, 0.0105, 0.6481], ["Si", 0.3272, 0.0086, 0.8966], ["N", 0.1661, 0.833, 0.9644], ["O", 0.3323, 0.946, 0.8636], ["O", 0.0861, 0.244, 0.7074], ["O", 0.0536, 0.1169, 0.8666], ["N", 0.4769, 0.9964, 0.6514], ["N", 0.6602, 0.871, 0.7582], ["N", 0.0014, 0.4978, 0.9604], ["Sc", 0.8387, 0.8537, 0.6745], ["O", 0.9156, 0.3942, 0.802], ["O", 0.495, 0.4967, 0.6483], ["Si", 0.4948, 0.3422, 0.6607], ["O", 0.4707, 0.1712, 0.9024], ["O", 0.3397, 0.6854, 0.9622], ["O", 0.1148, 0.9259, 0.8347], ["O", 0.9914, 0.3234, 0.8559], ["O", 0.1657, 0.3448, 0.6445], ["O", 0.8779, 0.5843, 0.7568], ["Si", 0.5694, 0.5953, 0.9275], ["Si", 0.8395, 0.0071, 0.9396], ["N", 0.1793, 0.4617, 0.7523], ["N", 0.6617, 0.3175, 0.9569], ["O", 0.6688, 0.7298, 0.7037], ["O", 0.7044, 0.0137, 0.917], ["O", 0.1839, 0.8383, 0.6463], ["N", 0.1543, 0.988, 0.9016], ["O", 0.5205, 0.4722, 0.848], ["O", 0.0291, 0.6776, 0.8036], ["O", 0.6464, 0.5992, 0.7557], ["O", 0.0012, 0.4582, 0.7112], ["Sc", 0.4872, 0.1729, 0.7175], ["O", 0.1854, 0.3402, 0.9647], ["Si", 0.3294, 0.9715, 0.9537], ["Si", 0.3394, 0.6156, 0.7605], ["Sc", 0.0233, 0.7944, 0.8702], ["N", 0.8867, 0.1338, 0.7513], ["O", 0.3216, 0.6344, 0.6436], ["Si", 0.9136, 0.5239, 0.819], ["Si", 0.2967, 0.9048, 0.7694], ["Sc", 0.7142, 0.8267, 0.8792], ["N", 0.0238, 0.5052, 0.6484], ["Sc", 0.6745, 0.044, 0.6716], ["N", 0.6513, 0.8362, 0.6514], ["O", 0.2754, 0.2809, 0.9063], ["O", 0.8435, 0.8775, 0.9166], ["O", 0.4426, 0.6324, 0.7311]]}, "structure_after_r2scan": {"lattice_angstrom": [[9.228, 5.328, 0.0], [-9.228, 5.328, 0.0], [0.0, 0.0, 44.924]], "sites_fractional": [["Si", 0.0021, 0.5011, 0.61], ["Si", 0.1698, 0.8351, 0.6096], ["Si", 0.0021, 0.0022, 0.6109], ["Si", 0.1642, 0.331, 0.6076], ["Si", 0.3326, 0.6651, 0.6069], ["Si", 0.334, 0.1708, 0.6084], ["Si", 0.4995, 0.501, 0.6095], ["Si", 0.6629, 0.8349, 0.6124], ["Si", 0.4939, 0.0021, 0.6124], ["Si", 0.6657, 0.3364, 0.6124], ["Si", 0.8348, 0.6698, 0.6115], ["Si", 0.8317, 0.1689, 0.6103], ["C", 0.1671, 0.6679, 0.5952], ["C", 0.3323, 0.0022, 0.5956], ["C", 0.1645, 0.166, 0.5953], ["C", 0.3336, 0.4985, 0.5948], ["C", 0.4985, 0.8357, 0.5969], ["C", 0.5024, 0.3375, 0.5954], ["C", 0.6668, 0.669, 0.5976], ["C", 0.8327, 0.0, 0.5974], ["C", 0.6633, 0.1678, 0.5974], ["C", 0.8343, 0.5022, 0.5976], ["C", 0.001, 0.8344, 0.597], ["C", 0.9985, 0.3333, 0.5952], ["Si", 0.1664, 0.6669, 0.5535], ["Si", 0.3336, 0.0003, 0.554], ["Si", 0.1656, 0.166, 0.5536], ["Si", 0.3338, 0.4993, 0.5532], ["Si", 0.5002, 0.8345, 0.5544], ["Si", 0.5011, 0.3343, 0.5538], ["Si", 0.6669, 0.6672, 0.5546], ["Si", 0.833, 0.9996, 0.5548], ["Si", 0.6653, 0.1668, 0.5549], ["Si", 0.8333, 0.5001, 0.5547], ["Si", 0.0001, 0.8335, 0.5545], ["Si", 0.9991, 0.333, 0.5537], ["C", 0.1667, 0.5, 0.5401], ["C", 0.3333, 0.8333, 0.5401], ["C", 0.1667, 1.0, 0.5401], ["C", 0.3333, 0.3333, 0.5401], ["C", 0.5, 0.6667, 0.5401], ["C", 0.5, 0.1667, 0.5401], ["C", 0.6667, 0.5, 0.5401], ["C", 0.8333, 0.8333, 0.5401], ["C", 0.6667, 1.0, 0.5401], ["C", 0.8333, 0.3333, 0.5401], ["C", 0.0, 0.6667, 0.5401], ["C", 0.0, 0.1667, 0.5401], ["Si", 0.1667, 0.5, 0.4979], ["Si", 0.3333, 0.8333, 0.4979], ["Si", 0.1667, 1.0, 0.4979], ["Si", 0.3333, 0.3333, 0.4979], ["Si", 0.5, 0.6667, 0.4979], ["Si", 0.5, 0.1667, 0.4979], ["Si", 0.6667, 0.5, 0.4979], ["Si", 0.8333, 0.8333, 0.4979], ["Si", 0.6667, 1.0, 0.4979], ["Si", 0.8333, 0.3333, 0.4979], ["Si", 0.0, 0.6667, 0.4979], ["Si", 0.0, 0.1667, 0.4979], ["C", 0.1667, 0.6667, 0.4839], ["C", 0.3333, 0.0, 0.4839], ["C", 0.1667, 0.1667, 0.4839], ["C", 0.3333, 0.5, 0.4839], ["C", 0.5, 0.8333, 0.4839], ["C", 0.5, 0.3333, 0.4839], ["C", 0.6667, 0.6667, 0.4839], ["C", 0.8333, 0.0, 0.4839], ["C", 0.6667, 0.1667, 0.4839], ["C", 0.8333, 0.5, 0.4839], ["C", 0.0, 0.8333, 0.4839], ["C", 0.0, 0.3333, 0.4839], ["Si", 0.1667, 0.6667, 0.4419], ["Si", 0.3333, 0.0, 0.4419], ["Si", 0.1667, 0.1667, 0.4419], ["Si", 0.3333, 0.5, 0.4419], ["Si", 0.5, 0.8333, 0.4419], ["Si", 0.5, 0.3333, 0.4419], ["Si", 0.6667, 0.6667, 0.4419], ["Si", 0.8333, 0.0, 0.4419], ["Si", 0.6667, 0.1667, 0.4419], ["Si", 0.8333, 0.5, 0.4419], ["Si", 0.0, 0.8333, 0.4419], ["Si", 0.0, 0.3333, 0.4419], ["C", 1.0, 0.5, 0.428], ["C", 0.1667, 0.8333, 0.428], ["C", 0.0, 0.0, 0.428], ["C", 0.1667, 0.3333, 0.428], ["C", 0.3333, 0.6667, 0.428], ["C", 0.3333, 0.1667, 0.428], ["C", 0.5, 0.5, 0.428], ["C", 0.6667, 0.8333, 0.428], ["C", 0.5, 1.0, 0.428], ["C", 0.6667, 0.3333, 0.428], ["C", 0.8333, 0.6667, 0.428], ["C", 0.8333, 0.1667, 0.428], ["Si", 1.0, 0.5, 0.3858], ["Si", 0.1667, 0.8333, 0.3858], ["Si", 0.0, 0.0, 0.3858], ["Si", 0.1667, 0.3333, 0.3858], ["Si", 0.3333, 0.6667, 0.3858], ["Si", 0.3333, 0.1667, 0.3858], ["Si", 0.5, 0.5, 0.3858], ["Si", 0.6667, 0.8333, 0.3858], ["Si", 0.5, 1.0, 0.3858], ["Si", 0.6667, 0.3333, 0.3858], ["Si", 0.8333, 0.6667, 0.3858], ["Si", 0.8333, 0.1667, 0.3858], ["C", 0.1667, 0.6667, 0.3718], ["C", 0.3333, 0.0, 0.3718], ["C", 0.1667, 0.1667, 0.3718], ["C", 0.3333, 0.5, 0.3718], ["C", 0.5, 0.8333, 0.3718], ["C", 0.5, 0.3333, 0.3718], ["C", 0.6667, 0.6667, 0.3718], ["C", 0.8333, 0.0, 0.3718], ["C", 0.6667, 0.1667, 0.3718], ["C", 0.8333, 0.5, 0.3718], ["C", 0.0, 0.8333, 0.3718], ["C", 0.0, 0.3333, 0.3718], ["H", 0.1667, 0.6667, 0.348], ["H", 0.3333, 0.0, 0.348], ["H", 0.1667, 0.1667, 0.348], ["H", 0.3333, 0.5, 0.348], ["H", 0.5, 0.8333, 0.348], ["H", 0.5, 0.3333, 0.348], ["H", 0.6667, 0.6667, 0.348], ["H", 0.8333, 0.0, 0.348], ["H", 0.6667, 0.1667, 0.348], ["H", 0.8333, 0.5, 0.348], ["H", 0.0, 0.8333, 0.348], ["H", 0.0, 0.3333, 0.348], ["Si", 0.9997, 0.498, 0.9985], ["Si", 0.1625, 0.828, 0.0024], ["Si", 0.996, 0.9992, 0.0015], ["Si", 0.1716, 0.3337, 0.0003], ["Si", 0.3327, 0.6668, 0.9993], ["Si", 0.3313, 0.1594, 0.9994], ["Si", 0.4995, 0.5015, 0.9972], ["Si", 0.671, 0.8382, 0.0005], ["Si", 0.5021, 0.999, 0.0037], ["Si", 0.6635, 0.3278, 0.9956], ["Si", 0.8325, 0.6646, 0.9999], ["Si", 0.8368, 0.1653, 0.9997], ["C", 0.1656, 0.6629, 0.0144], ["C", 0.3331, 0.9966, 0.0157], ["C", 0.1666, 0.1638, 0.0137], ["C", 0.3359, 0.5022, 0.0135], ["C", 0.5013, 0.8312, 0.0143], ["C", 0.4988, 0.3322, 0.0116], ["C", 0.6666, 0.6675, 0.0125], ["C", 0.8332, 0.0011, 0.0153], ["C", 0.6701, 0.1675, 0.0131], ["C", 0.8303, 0.4961, 0.0125], ["C", 0.997, 0.8321, 0.0146], ["C", 0.0013, 0.332, 0.0134], ["Si", 0.1663, 0.6652, 0.056], ["Si", 0.333, 0.9996, 0.0568], ["Si", 0.1669, 0.1662, 0.0559], ["Si", 0.334, 0.5006, 0.0556], ["Si", 0.5, 0.8321, 0.0563], ["Si", 0.5001, 0.3335, 0.0547], ["Si", 0.6662, 0.6664, 0.0554], ["Si", 0.8332, 0.0004, 0.0567], ["Si", 0.6681, 0.1679, 0.0557], ["Si", 0.8323, 0.4987, 0.0551], ["Si", 0.9991, 0.8329, 0.0564], ["Si", 0.0, 0.3332, 0.0556], ["C", 0.1667, 0.5, 0.0699], ["C", 0.3333, 0.8333, 0.0699], ["C", 0.1667, 1.0, 0.0699], ["C", 0.3333, 0.3333, 0.0699], ["C", 0.5, 0.6667, 0.0699], ["C", 0.5, 0.1667, 0.0699], ["C", 0.6667, 0.5, 0.0699], ["C", 0.8333, 0.8333, 0.0699], ["C", 0.6667, 1.0, 0.0699], ["C", 0.8333, 0.3333, 0.0699], ["C", 0.0, 0.6667, 0.0699], ["C", 0.0, 0.1667, 0.0699], ["Si", 0.1667, 0.5, 0.1121], ["Si", 0.3333, 0.8333, 0.1121], ["Si", 0.1667, 1.0, 0.1121], ["Si", 0.3333, 0.3333, 0.1121], ["Si", 0.5, 0.6667, 0.1121], ["Si", 0.5, 0.1667, 0.1121], ["Si", 0.6667, 0.5, 0.1121], ["Si", 0.8333, 0.8333, 0.1121], ["Si", 0.6667, 1.0, 0.1121], ["Si", 0.8333, 0.3333, 0.1121], ["Si", 0.0, 0.6667, 0.1121], ["Si", 0.0, 0.1667, 0.1121], ["C", 0.1667, 0.6667, 0.1261], ["C", 0.3333, 0.0, 0.1261], ["C", 0.1667, 0.1667, 0.1261], ["C", 0.3333, 0.5, 0.1261], ["C", 0.5, 0.8333, 0.1261], ["C", 0.5, 0.3333, 0.1261], ["C", 0.6667, 0.6667, 0.1261], ["C", 0.8333, 0.0, 0.1261], ["C", 0.6667, 0.1667, 0.1261], ["C", 0.8333, 0.5, 0.1261], ["C", 0.0, 0.8333, 0.1261], ["C", 0.0, 0.3333, 0.1261], ["Si", 0.1667, 0.6667, 0.1682], ["Si", 0.3333, 0.0, 0.1682], ["Si", 0.1667, 0.1667, 0.1682], ["Si", 0.3333, 0.5, 0.1682], ["Si", 0.5, 0.8333, 0.1682], ["Si", 0.5, 0.3333, 0.1682], ["Si", 0.6667, 0.6667, 0.1682], ["Si", 0.8333, 0.0, 0.1682], ["Si", 0.6667, 0.1667, 0.1682], ["Si", 0.8333, 0.5, 0.1682], ["Si", 0.0, 0.8333, 0.1682], ["Si", 0.0, 0.3333, 0.1682], ["C", 1.0, 0.5, 0.182], ["C", 0.1667, 0.8333, 0.182], ["C", 0.0, 0.0, 0.182], ["C", 0.1667, 0.3333, 0.182], ["C", 0.3333, 0.6667, 0.182], ["C", 0.3333, 0.1667, 0.182], ["C", 0.5, 0.5, 0.182], ["C", 0.6667, 0.8333, 0.182], ["C", 0.5, 1.0, 0.182], ["C", 0.6667, 0.3333, 0.182], ["C", 0.8333, 0.6667, 0.182], ["C", 0.8333, 0.1667, 0.182], ["Si", 1.0, 0.5, 0.2242], ["Si", 0.1667, 0.8333, 0.2242], ["Si", 0.0, 0.0, 0.2242], ["Si", 0.1667, 0.3333, 0.2242], ["Si", 0.3333, 0.6667, 0.2242], ["Si", 0.3333, 0.1667, 0.2242], ["Si", 0.5, 0.5, 0.2242], ["Si", 0.6667, 0.8333, 0.2242], ["Si", 0.5, 1.0, 0.2242], ["Si", 0.6667, 0.3333, 0.2242], ["Si", 0.8333, 0.6667, 0.2242], ["Si", 0.8333, 0.1667, 0.2242], ["C", 0.1667, 0.6667, 0.2382], ["C", 0.3333, 0.0, 0.2382], ["C", 0.1667, 0.1667, 0.2382], ["C", 0.3333, 0.5, 0.2382], ["C", 0.5, 0.8333, 0.2382], ["C", 0.5, 0.3333, 0.2382], ["C", 0.6667, 0.6667, 0.2382], ["C", 0.8333, 0.0, 0.2382], ["C", 0.6667, 0.1667, 0.2382], ["C", 0.8333, 0.5, 0.2382], ["C", 0.0, 0.8333, 0.2382], ["C", 0.0, 0.3333, 0.2382], ["H", 0.1667, 0.6667, 0.262], ["H", 0.3333, 0.0, 0.262], ["H", 0.1667, 0.1667, 0.262], ["H", 0.3333, 0.5, 0.262], ["H", 0.5, 0.8333, 0.262], ["H", 0.5, 0.3333, 0.262], ["H", 0.6667, 0.6667, 0.262], ["H", 0.8333, 0.0, 0.262], ["H", 0.6667, 0.1667, 0.262], ["H", 0.8333, 0.5, 0.262], ["H", 0.0, 0.8333, 0.262], ["H", 0.0, 0.3333, 0.262], ["Si", 0.0634, 0.23, 0.8429], ["Sc", 0.1632, 0.6609, 0.933], ["O", 0.3767, 0.1662, 0.8334], ["N", 0.128, 0.8364, 0.7525], ["N", 0.3441, 0.1968, 0.6455], ["O", 0.8852, 0.8004, 0.7844], ["Si", 0.1072, 0.3944, 0.7171], ["O", 0.6846, 0.8691, 0.9635], ["N", 0.7983, 0.3625, 0.8952], ["O", 0.8052, 0.7085, 0.8672], ["O", 0.4588, 0.3599, 0.7958], ["N", 0.3254, 0.7576, 0.7588], ["Si", 0.9701, 0.4284, 0.8798], ["Sc", 0.8296, 0.5002, 0.9372], ["Si", 0.1219, 0.1305, 0.8995], ["N", 0.6646, 0.8211, 0.8225], ["O", 0.9657, 0.9872, 0.965], ["O", 0.6328, 0.501, 0.9108], ["Sc", 0.1942, 0.1383, 0.677], ["Sc", 0.5142, 0.19, 0.788], ["O", 0.9938, 0.6876, 0.9116], ["Sc", 0.1615, 0.6658, 0.7208], ["N", 0.6576, 0.3572, 0.6508], ["Si", 0.3876, 0.3255, 0.8289], ["O", 0.388, 0.0633, 0.7542], ["O", 0.0327, 0.7273, 0.7005], ["Sc", 0.0016, 0.8444, 0.9392], ["Si", 0.9468, 0.079, 0.7198], ["Sc", 0.8598, 0.5197, 0.6735], ["N", 0.3593, 0.9454, 0.8039], ["Si", 0.6137, 0.7083, 0.7377], ["O", 0.9643, 0.5527, 0.8544], ["Sc", 0.9909, 0.3004, 0.7801], ["O", 0.7285, 0.4929, 0.707], ["O", 0.9941, 0.1371, 0.9202], ["O", 0.6233, 0.0742, 0.719], ["O", 0.9798, 0.1548, 0.8115], ["O", 0.7511, 0.5087, 0.8207], ["O", 0.8485, 0.1537, 0.962], ["Si", 0.6923, 0.0351, 0.7484], ["O", 0.8408, 0.6693, 0.963], ["N", 0.2738, 0.9967, 0.6968], ["N", 0.5424, 0.704, 0.9067], ["N", 0.1058, 0.4922, 0.9041], ["Sc", 0.0449, 0.3408, 0.9383], ["O", 0.8173, 0.0138, 0.6962], ["N", 0.0119, 0.9681, 0.7129], ["O", 0.4367, 0.306, 0.6956], ["N", 0.5028, 0.5055, 0.9588], ["O", 0.6356, 0.0724, 0.7797], ["Sc", 0.6111, 0.5996, 0.8087], ["Sc", 0.5119, 0.8424, 0.7975], ["O", 0.6177, 0.3222, 0.7522], ["Sc", 0.6555, 0.1836, 0.9221], ["O", 0.4248, 0.6148, 0.7905], ["N", 0.3515, 0.9, 0.9204], ["Sc", 0.43, 0.2997, 0.9339], ["Si", 0.2833, 0.9837, 0.8327], ["Si", 0.7151, 0.4915, 0.742], ["O", 0.3277, 0.7789, 0.6911], ["O", 0.2282, 0.4995, 0.6914], ["Si", 0.1656, 0.4897, 0.6571], ["Si", 0.3195, 0.9029, 0.6702], ["O", 0.825, 0.1709, 0.6462], ["Sc", 0.4835, 0.6675, 0.6764], ["O", 0.8422, 0.68, 0.6487], ["Si", 0.9775, 0.7273, 0.774], ["N", 0.331, 0.128, 0.9615], ["Sc", 0.7065, 0.4878, 0.8694], ["Sc", 0.5083, 0.836, 0.9357], ["O", 0.4896, 0.9926, 0.9665], ["Sc", 0.8325, 0.945, 0.7944], ["Si", 0.1116, 0.8901, 0.7158], ["O", 0.2342, 0.3214, 0.833], ["O", 0.0144, 0.0069, 0.648], ["Si", 0.326, 0.0061, 0.8962], ["N", 0.1667, 0.8326, 0.9644], ["O", 0.3331, 0.9411, 0.8636], ["O", 0.0851, 0.2364, 0.7076], ["O", 0.0424, 0.1074, 0.8664], ["N", 0.4787, 0.9951, 0.6511], ["N", 0.6548, 0.8602, 0.7575], ["N", 0.0018, 0.4957, 0.9604], ["Sc", 0.8387, 0.8476, 0.6743], ["O", 0.9, 0.3849, 0.8028], ["O", 0.4934, 0.4941, 0.6484], ["Si", 0.4944, 0.3391, 0.6608], ["O", 0.4674, 0.1695, 0.9021], ["O", 0.3399, 0.6846, 0.9624], ["O", 0.1123, 0.9153, 0.8348], ["O", 0.9942, 0.3235, 0.8554], ["O", 0.1644, 0.3434, 0.6448], ["O", 0.877, 0.5756, 0.7563], ["Si", 0.5691, 0.5934, 0.9277], ["Si", 0.8387, 0.005, 0.9402], ["N", 0.1696, 0.4526, 0.7523], ["N", 0.6604, 0.3149, 0.9567], ["O", 0.6667, 0.7226, 0.7035], ["O", 0.7043, 0.0111, 0.917], ["O", 0.1855, 0.8365, 0.646], ["N", 0.1527, 0.9852, 0.9013], ["O", 0.515, 0.4584, 0.848], ["O", 0.0315, 0.671, 0.8023], ["O", 0.6462, 0.5916, 0.7559], ["O", 0.9877, 0.4424, 0.7112], ["Sc", 0.4879, 0.1676, 0.717], ["O", 0.1848, 0.3374, 0.9645], ["Si", 0.3296, 0.9709, 0.9538], ["Si", 0.3341, 0.6022, 0.7602], ["Sc", 0.0179, 0.7903, 0.8711], ["N", 0.8832, 0.1245, 0.7509], ["O", 0.3194, 0.6308, 0.6438], ["Si", 0.9104, 0.5235, 0.8187], ["Si", 0.2977, 0.8948, 0.7685], ["Sc", 0.7152, 0.8293, 0.8807], ["N", 0.0216, 0.503, 0.6483], ["Sc", 0.6738, 0.0366, 0.6715], ["N", 0.6504, 0.8305, 0.6512], ["O", 0.271, 0.2773, 0.9053], ["O", 0.8433, 0.8748, 0.9174], ["O", 0.4382, 0.6158, 0.7312]]}, "definitions": "The barrier for holes is the channel's valence edge less the insulator's, and that for electrons is the insulator's conduction edge less the channel's. By our own rule, the glass's valence edge passes over one filled level for every 20 anions, which in oxides usually puts it 0.2 to 0.7 eV under the highest, and with nitrogen can put it further. Its conduction edge passes over up to as many empty levels that are spread over fewer than ten atoms.", "run_times": ["r²SCAN and HSE06 on the channel's crystal (8 atoms): 8 s on 16 vCPUs (Intel Xeon).", "melt, quench and vibrations of the glass with PET-MAD, 6 runs (116 atoms): 2,148 to 4,333 s each on 4 vCPUs (AMD EPYC).", "r²SCAN relaxation of the glass in the DFT code, 6 runs (116 atoms): 137 to 401 s each on 16 vCPUs (AMD EPYC, Intel Xeon).", "levels of the glass in the DFT code, once with HSE06 and twice with dielectric-dependent PBE0, 6 runs (116 atoms): 233 to 393 s each on 16 vCPUs (AMD EPYC, Intel Xeon).", "melt and quench of the insulator on the channel with PET-MAD, 10 runs (289 atoms): 1,191 to 6,418 s each on 16 vCPUs (AMD EPYC, Intel Xeon).", "r²SCAN relaxation of the stack in the DFT code, 10 runs (385 atoms): 207 to 431 s each on 16 vCPUs (Intel Xeon)."]}